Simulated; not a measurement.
{"formula": "LaRu4P12", "space_group": "Im-3", "property": "the elastic constants, and the bulk, shear and Young's moduli", "method": {"name": "small strains, starting from the crystal as relaxed in revPBE+D3", "program": "our DFT code", "run_in": "revPBE+D3", "as_run": ["Our DFT code strained the relaxed crystal, in revPBE+D3."], "in_general": "The cell is strained slightly along each independent direction, its atoms are relaxed, and the elastic constants are read from the stresses, in the ground state's own method and magnetic order. The moduli are Hill's means for a dense polycrystal at 0 K. They say how a perfect crystal gives at first, and nothing of when it yields or breaks. Our DFT code, VASP or ABINIT gives the forces and stresses, and our own scripts fit the constants to them. Outside our DFT code they also relax the atoms, and they correct VASP's stress for its cutoff."}, "notes": ["Our DFT code strained the relaxed crystal, in revPBE+D3."], "values": {"bulk_modulus_in_GPa": 186, "shear_modulus_in_GPa": 108, "Young's_modulus_in_GPa": 272}, "structure": {"cell": {"a": 7.971}, "sites": [["La", "2a", 0, 0, 0], ["Ru", "8c", 0.25, 0.25, 0.25], ["P", "24g", 0, 0.1443, 0.3587]], "relaxed_in": "revPBE+D3", "starting_structure": "a calculated one from the Materials Project"}, "notes_on_the_results": {"notes": ["Elastic constants in GPa (atoms relaxed under strains of about 2%): C₁₁ = 328, C₁₂ = 115, C₄₄ = 110.", "A polycrystal, by Hill's mean: bulk modulus 186 GPa, shear modulus 108 GPa, Young's modulus 272 GPa, Poisson's ratio 0.26."]}, "run_times": {"this_calculation": ["Our DFT code, revPBE+D3 relaxation in a fixed cell for the elastic constants, 2 runs (17 atoms, 10×10×10 k-mesh): 73 s (4 steps) and 79 s (5 steps) on 16 vCPUs (AMD EPYC)."]}}